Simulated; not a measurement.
{"material": "amorphous Hf₄₃La₃₈Ta₁₉ oxide", "family": "amorphous high-κ oxides", "design": {"base": "Hf", "second": "Ta", "second_percent": 19, "third": "La", "third_percent": 38, "fourth": null, "fourth_percent": 0, "nitrogen": 0}, "nominal_atomic_percent": {"Hf": 14.8, "La": 13.08, "O": 65.58, "Ta": 6.54}, "method": "One cell of this glass, which learned potentials quenched from the melt and DFT then relaxed. One cell's values scatter about the glass's. Springs kept the hot anions from pairing. So fast a quench leaves more disorder than a real glass has, and the composition may really crystallise or unmix. VASP then calculated the cells in r²SCAN+rVV10 at one k-point, without spin. A cell counts as relaxed if no force is over 0.15 eV/Å. A learned potential proposes how the ions follow a strain or a field, and directions in which it slides are pinned. That can leave one cell's modulus a fifth too high. The moduli are Voigt's averages, an upper bound. Neighbours are counted within 1.32 times the cation's usual distance to its three nearest anions, and their means are over the cations. The mean bond length averages each kind of bond's median. The formation energy is from the elements' crystals and molecules, whose runs had their own cutoff and k-meshes, with no correction. The electrons' responses are plain r²SCAN's. The spectrum is of independent electrons on a finer mesh, with the empty bands raised by HSE06's shift. Tauc's line is fitted where α is 30,000 to 200,000 per cm, and no gap is given where it ends well below the cells' lowest transitions. The index is at 633 nm, from ε∞ in a finite field, with that spectrum's dispersion.", "check_against_measurements": {"summary": "Against measurements on dense films and bulk glasses of oxides and oxynitrides, this method's mean error, and its root-mean-square error in a change, were: density 1% low and 5% (45 cases); Young's modulus 18% low and 21% (29 cases); index 1% high and 3% (34 cases); dielectric constant κ 3% low and 37% (76 cases); Tauc gap 13% low and 23% (31 cases, and 1 with no value). Over amorphous materials of all sorts, they were 1% high and 2% for 50 bond lengths, and 1% high and 13% for 53 coordination numbers. No formation energy or thermal conductivity was compared.", "properties": {"density": {"bar": "met", "least_change_taken_as_resolved": "12%"}, "Young's modulus": {"bar": "missed, with an error in a change of 21% (23% among films), against a bar of 11% and 64% for predicting no change", "least_change_taken_as_resolved": "26%"}, "refractive index": {"bar": "missed, with an error in a change of 4.1% among films, against a bar of 3.5% and 19% for predicting no change", "least_change_taken_as_resolved": "7%"}, "dielectric constant κ": {"bar": "missed, with an error in a change of 37% (45% among films), against a bar of 15% and 90% for predicting no change", "least_change_taken_as_resolved": "57%"}, "Tauc gap": {"bar": "missed, with an error in a change of 23%, against a bar of 9% and 39% for predicting no change", "least_change_taken_as_resolved": "26%"}, "mean bond length": {"bar": "missed, with an error in a change of 2.7% among films, against a bar of 2% and 22% for predicting no change", "least_change_taken_as_resolved": "4%"}, "mean coordination number": {"bar": "missed, with an error in a change of 13% (15% among films), against a bar of 10% and 69% for predicting no change", "least_change_taken_as_resolved": "17%"}}}, "known_limit": "In the comparison with measurements, five of nine films with much La or Zr had a calculated κ of 1.6 to 1.8 times the measured one, though two of LaLuO₃ had a third too little. So a rise in κ that comes from adding either may not be real.", "atoms_in_the_cell": {"Hf": 15, "La": 13, "O": 67, "Ta": 7}, "density_g_per_cm3": 7.778, "youngs_modulus_gpa": 115.053, "mean_coordination": 6.543, "mean_bond_length_angstrom": 2.26, "formation_energy_ev_per_atom": -3.643, "static_dielectric_constant": 18.95, "refractive_index": 2.057, "tauc_gap_ev": 5.152, "bulk_modulus_gpa": 92.379, "shear_modulus_gpa": 44.51, "electronic_dielectric_constant": 4.099, "hse06_gap_between_levels_at_gamma_ev": 5.209, "failures": [], "structure_from_the_learned_potential": {"cubic_cell_side_angstrom": 11.393, "positions_angstrom": {"Hf": [[4.504, 7.945, 1.227], [3.34, 10.503, 11.282], [5.17, 8.068, 4.282], [7.981, 9.139, 6.895], [8.194, 6.899, 4.787], [3.162, 3.16, 5.186], [2.733, 2.039, 9.047], [5.297, 2.51, 10.678], [4.38, 5.658, 10.183], [7.976, 4.345, 10.716], [8.516, 4.43, 6.858], [5.499, 5.699, 6.475], [5.435, 11.298, 8.006], [9.695, 0.783, 5.431], [4.437, 0.158, 4.973]], "La": [[7.681, 9.783, 2.811], [3.687, 8.273, 8.098], [1.422, 7.271, 11.127], [0.962, 9.817, 2.677], [6.668, 9.187, 10.166], [9.735, 6.406, 1.514], [9.129, 2.699, 2.212], [1.199, 5.083, 7.745], [1.296, 0.118, 6.328], [8.869, 1.314, 8.713], [5.659, 4.608, 2.301], [1.875, 5.88, 3.074], [2.786, 2.03, 1.816]], "O": [[10.592, 6.603, 7.646], [0.239, 9.518, 7.629], [6.223, 6.205, 4.436], [0.674, 2.347, 0.786], [0.134, 6.321, 4.99], [8.775, 7.657, 3.049], [6.075, 0.611, 6.138], [8.569, 6.376, 10.603], [4.969, 2.194, 4.631], [7.123, 8.706, 5.022], [10.766, 4.691, 2.818], [8.383, 2.326, 6.41], [7.18, 3.216, 3.546], [9.199, 0.979, 0.602], [9.866, 3.764, 0.029], [8.579, 8.35, 8.669], [5.1, 9.91, 0.6], [3.463, 1.187, 10.909], [10.065, 10.268, 2.212], [1.086, 3.27, 9.46], [0.438, 7.461, 1.94], [5.046, 2.592, 1.247], [1.361, 4.992, 0.781], [11.195, 11.289, 4.572], [10.76, 1.135, 7.072], [3.75, 10.737, 6.64], [9.554, 8.171, 5.826], [5.066, 10.082, 3.865], [10.04, 10.91, 9.722], [8.977, 5.048, 4.828], [5.205, 6.124, 8.387], [7.598, 6.285, 6.763], [10.233, 2.535, 4.325], [2.695, 1.112, 4.498], [6.545, 3.891, 6.216], [4.519, 7.466, 6.053], [8.636, 4.164, 8.791], [3.987, 5.981, 0.874], [10.896, 8.347, 10.123], [2.616, 11.237, 1.724], [4.421, 10.294, 9.435], [7.938, 4.67, 1.407], [1.115, 8.986, 4.956], [2.623, 6.242, 9.386], [2.488, 2.347, 7.069], [5.96, 4.548, 10.917], [3.639, 7.466, 3.157], [4.908, 7.645, 10.567], [6.152, 7.997, 2.368], [3.72, 3.672, 9.957], [3.405, 4.0, 3.294], [1.321, 3.984, 4.911], [7.09, 11.327, 9.114], [10.557, 4.139, 6.65], [7.305, 2.429, 10.445], [0.398, 10.419, 0.099], [2.718, 8.793, 0.958], [8.328, 9.555, 0.415], [1.691, 7.274, 7.069], [8.665, 10.912, 6.702], [7.966, 0.823, 4.148], [2.096, 9.263, 9.835], [4.776, 1.669, 8.733], [3.772, 4.704, 6.237], [6.121, 9.277, 7.675], [11.187, 5.683, 10.067], [1.481, 0.347, 8.962]], "Ta": [[0.348, 3.826, 11.135], [9.855, 7.033, 9.308], [0.455, 10.199, 9.395], [0.177, 7.89, 6.103], [9.859, 10.696, 0.375], [10.835, 4.284, 4.726], [6.877, 2.223, 5.099]]}}, "structure_relaxed_by_dft": {"cubic_cell_side_angstrom": 11.335, "positions_angstrom": {"Hf": [[4.472, 7.906, 1.252], [3.332, 10.437, 11.242], [5.143, 8.014, 4.273], [7.981, 9.065, 6.877], [8.135, 6.908, 4.742], [3.158, 3.091, 5.097], [2.642, 1.976, 8.998], [5.299, 2.505, 10.479], [4.316, 5.594, 10.18], [7.933, 4.48, 10.598], [8.525, 4.493, 6.816], [5.472, 5.663, 6.463], [5.442, 11.205, 8.013], [9.677, 0.796, 5.456], [4.477, 0.151, 4.974]], "La": [[7.567, 9.846, 2.835], [3.693, 8.217, 8.11], [1.393, 7.2, 11.094], [0.908, 9.814, 2.669], [6.694, 9.041, 10.16], [9.595, 6.558, 1.468], [9.209, 2.598, 2.051], [1.41, 4.957, 7.48], [1.327, 0.049, 6.33], [8.867, 1.275, 8.768], [5.686, 4.472, 2.233], [1.891, 5.821, 2.981], [2.707, 2.091, 1.673]], "O": [[10.765, 6.567, 7.714], [0.295, 9.392, 7.572], [6.183, 6.161, 4.395], [0.368, 2.353, 0.93], [0.179, 6.253, 4.944], [8.782, 7.808, 3.103], [6.078, 0.627, 6.172], [8.296, 6.553, 10.694], [4.996, 2.199, 4.639], [7.083, 8.703, 5.028], [10.657, 4.686, 2.727], [8.401, 2.373, 6.437], [7.235, 3.174, 3.529], [8.81, 0.915, 0.399], [9.654, 3.388, 10.959], [8.567, 8.248, 8.633], [5.104, 9.852, 0.64], [3.38, 1.168, 10.823], [9.956, 10.568, 2.253], [1.054, 3.276, 9.457], [0.409, 7.443, 1.933], [5.099, 2.469, 1.135], [1.458, 4.801, 0.767], [11.166, 11.234, 4.6], [10.748, 1.136, 7.075], [3.777, 10.637, 6.62], [9.549, 8.069, 5.851], [5.092, 10.04, 3.829], [9.971, 10.789, 9.67], [8.943, 5.069, 4.846], [5.184, 6.014, 8.39], [7.533, 6.339, 6.694], [10.173, 2.511, 4.266], [2.724, 1.075, 4.513], [6.555, 3.898, 6.231], [4.556, 7.445, 6.07], [8.805, 4.96, 8.747], [3.906, 5.951, 0.91], [10.854, 8.21, 10.002], [2.566, 11.234, 1.712], [4.392, 10.217, 9.422], [8.025, 4.583, 1.318], [1.125, 8.957, 4.931], [2.557, 6.139, 9.344], [2.421, 2.393, 7.03], [5.906, 4.53, 10.974], [3.589, 7.455, 3.176], [4.845, 7.593, 10.525], [6.131, 7.921, 2.377], [3.703, 3.622, 9.886], [3.438, 3.913, 3.208], [1.333, 3.935, 4.792], [7.012, 11.293, 9.242], [10.544, 4.13, 6.582], [7.195, 2.745, 9.758], [0.326, 10.294, 0.135], [2.69, 8.764, 0.992], [8.395, 9.324, 0.5], [1.831, 7.182, 6.929], [8.647, 10.857, 6.756], [7.916, 0.75, 4.204], [2.096, 9.18, 9.835], [4.66, 1.614, 8.64], [3.726, 4.67, 6.174], [6.145, 9.207, 7.724], [10.848, 5.678, 10.55], [1.434, 0.285, 8.931]], "Ta": [[0.221, 3.807, 11.07], [9.703, 6.84, 9.249], [0.417, 10.023, 9.371], [0.238, 7.817, 6.093], [9.733, 10.649, 0.379], [10.78, 4.269, 4.629], [6.899, 2.227, 5.11]]}}, "run_times": ["melt and quench on the learned potential PET-MAD-S 1.6 (with VASP's single points, to correct its pressure), 6 runs (101 to 102 atoms): 8,276 to 13,265 s each on 4 vCPUs (AMD EPYC).", "r²SCAN+rVV10 relaxation in VASP, 6 runs (101 to 102 atoms): 315 to 1,825 s each on 16 vCPUs (AMD EPYC, Intel Xeon).", "r²SCAN response to a field in VASP, 4 runs (101 to 102 atoms): 1,364 to 3,046 s each on 16 vCPUs (AMD EPYC, Intel Xeon).", "r²SCAN+rVV10 force constants in VASP, 4 runs (101 to 102 atoms): 785 to 1,381 s each on 16 vCPUs (AMD EPYC, Intel Xeon).", "r²SCAN+rVV10 elastic constants in VASP, 6 runs (101 to 102 atoms): 1,279 to 4,128 s each on 16 vCPUs (AMD EPYC, Intel Xeon).", "HSE06 levels in VASP, 4 runs (101 to 102 atoms): 295 to 554 s each on 16 vCPUs (AMD EPYC, Intel Xeon).", "r²SCAN optical spectrum in VASP, 4 runs (101 to 102 atoms): 1,078 to 1,317 s each on 16 vCPUs (Intel Xeon).", "r²SCAN response to a field in VASP (again, by damped steps, as the Born charges had missed their sum rule) (101 atoms): 3,427 s on 16 vCPUs (AMD EPYC)."]}